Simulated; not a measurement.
{"formula": "CuScAs2O7", "space_group": "C2", "property": "orbital make-up of the electronic states", "method": {"name": "r²SCAN, with Löwdin's projections of the states", "program": "our DFT code", "known_error": "In our tests on 61 crystals, our DFT code and VASP agreed within 0.05 eV on a centre and 1 point on a share nine times in ten, but another choice of orbitals often changes a share by 10 to 60% of itself, and typically moves a centre by 0.1 eV, or by 0.3 for an early metal's d and 0.7 for a metal's p."}, "notes": ["Our DFT code projects the states on free atoms' orbitals, made orthogonal by Löwdin's method, and our own script averages over energy, so counts and shares are approximate.", "A shell's centre is the mean energy of the middle 80% of its filled states, over all its element's atoms, and its marks are the means around their 10% and 90% points. Its count includes its share of the bonds, so a formally empty shell has one too.", "What a shell has below the lowest energy that is counted, as in the 2s bands of N, O and F, is left out, so its count can be short.", "Energies are from the valence-band top, and states are counted down to −12 eV, or −17 for As 4s. A shell may have gaps between its marks, so its centre is a mean and needn't be a level. Weight in a distant band can pull a mark far out, and the centre too.", "The shares of the highest filled and the lowest empty state are means over any states that are degenerate with them. Those within 0.3 eV can differ, since a flatter band nearby can outweigh that state.", "The d shell of Sc is wide enough to take in part of the neighbours' states, so its weight in the filled states can be too high.", "The remaining notes are on the crystal's structure and ground state.", "r²SCAN binds monovalent Cu in oxides too weakly against divalent Cu and the metal, by about 0.1 eV for each Cu atom in our test against measurement. So it makes Cu₂O unstable against CuO and Cu, though the real one is stable.", "r²SCAN puts Cu's and Ag's filled d levels too high, so such a compound's gap is typically 0.8 to 1.5 eV too narrow, and can close."], "caution": "Some of these results are doubtful; see the notes after them.", "values": {"filled_shells": {"Cu 3d": {"electrons_per_atom": 9.8, "centre_eV": -0.75, "lower_mark_eV": -1.7, "upper_mark_eV": -0.1}, "Sc 3d": {"electrons_per_atom": 1.1, "centre_eV": -6.13, "lower_mark_eV": -8.9, "upper_mark_eV": -4.1}, "As 4s": {"electrons_per_atom": 0.5, "centre_eV": -11.89, "lower_mark_eV": -13.0, "upper_mark_eV": -8.9}, "As 4p": {"electrons_per_atom": 1.1, "centre_eV": -7.97, "lower_mark_eV": -9.2, "upper_mark_eV": -5.7}, "O 2p": {"electrons_per_atom": 4.8, "centre_eV": -5.63, "lower_mark_eV": -8.6, "upper_mark_eV": -4.0}}, "shares_within_0.3_eV_of_the_valence_band_top_percent": {"Cu 3d": 85, "O 2p": 9, "As 4p": 1, "Sc 3d": 1, "As 4s": 1, "the rest": 3}, "shares_within_0.3_eV_of_the_conduction_band_bottom_percent": {"As 4s": 22, "O 2p": 18, "Cu 3d": 5, "As 4p": 1, "Sc 3d": 1, "the rest": 53}, "shares_of_the_highest_filled_state_percent": {"Cu 3d": 83, "O 2p": 14, "As 4p": 1, "Sc 3d": 1, "the rest": 2}, "shares_of_the_lowest_empty_state_percent": {"As 4s": 21, "O 2p": 15, "Cu 3d": 6, "As 4p": 1, "Sc 3d": 1, "the rest": 56}}, "structure": {"cell": {"a": 6.86, "b": 8.476, "c": 4.922, "beta": 103.93}, "sites": [["Cu", "2a", 0, 0, 0], ["Sc", "2a", 0, 0.6251, 0], ["As", "4c", 0.2104, 0.2865, 0.4104], ["O", "2b", 0, 0.2044, 0.5], ["O", "4c", 0.1155, 0.8075, 0.2853], ["O", "4c", 0.1559, 0.4624, 0.2656], ["O", "4c", 0.246, 0.1485, 0.1795]], "relaxed_in": "r²SCAN", "starting_structure": "a calculated one from the Open Quantum Materials Database"}, "ground_state": {"method": "r²SCAN", "program": "our DFT code", "energy_above_hull_meV_per_atom": 60, "magnetic_order": "none"}, "notes_on_the_results": {"notes": ["The rest of the states lies in shells that aren't named, such as most elements' outer s, or in no orbital, as between the atoms. At the conduction-band bottom it is so large that the named shells are a poor description. Most metals' empty p shells aren't projected on, so their neighbours' counts and shares take in part of that weight."]}, "run_times": {"this_property": ["Our DFT code, r²SCAN single point with density of states (11 atoms, 6×6×6 k-mesh, 1,452-point k-mesh for the density of states): 37 s on 16 vCPUs (AMD EPYC)."]}}